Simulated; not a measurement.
{"formula": "FeNi3Rh2", "space_group": "C2/m", "property": "magnetocrystalline anisotropy and orbital moments", "method": {"name": "r²SCAN with spin–orbit coupling, in the projected form, by second variation, summed by tetrahedra", "program": "dft", "known_error": "On 20 ferromagnetic metals in our tests, given their measured structures and orders, it had the measured easy direction for 16 and the anisotropy constant within a factor of two for 10, but another order can reverse its sign. r²SCAN has no unique form for spins that can tilt. On 60 random magnets with small cells, in the DFT code but with smearing, older PAW data and coarser k-meshes, the spin–orbit part in its multicollinear form, which we trust less, differed from the projected form's by a median of 21%, and had the other sign for 6. In the projected form, second variation came within 10% of self-consistent runs for 56 of the 58 of those that had both."}, "notes": ["The anisotropy field is 2K/M, the magnetic hardness is √(K/μ₀M²), and the bound on the energy product is for a coercivity as large as that field.", "The anisotropy is for 0 K, and includes the dipolar energy. We haven't tested the orbital moments against measurements.", "An element's sites are numbered as they come in the structure.", "The remaining notes are on the crystal's structure and ground state.", "r²SCAN puts the magnetic metals Cr, Fe and Co too low in energy beside many of their compounds, so one that has been made can seem unstable, most of all where that element is among its competing phases.", "r²SCAN can give a metal moments that are too large, or that the real one lacks, and can choose the wrong order."], "structure": {"cell": {"a": 12.561, "b": 2.623, "c": 4.446, "beta": 95.69}, "sites": [["Fe", "2a", 0, 0, 0], ["Ni", "2d", 0, 0.5, 0.5], ["Ni", "4i", 0.1629, 0, 0.3928], ["Rh", "4i", 0.3356, 0, 0.1166]], "relaxed_in": "r²SCAN", "starting_structure": "a calculated one from the Alexandria database"}, "values": {"anisotropy_constant_MJ_per_m3": 1.82, "anisotropy_energy_meV_per_magnetic_atom": 0.21, "easy_axis": "[0.06 0 1]", "hard_axis": "b", "direction_is_clear_of_the_k_point_error": true, "anisotropy_field_T": 4.0, "magnetic_hardness_parameter": 1.34, "bound_on_the_energy_product_kJ_per_m3": 255, "spin_magnetisation_T": 1.13, "orbital_moments_μB": {"spins along [0.06 0 1]": {"Fe": 0.072, "Ni1": 0.056, "Ni2": 0.061, "Rh": 0.04}, "spins along [1 0 −0.19]": {"Fe": 0.054, "Ni1": 0.059, "Ni2": 0.058, "Rh": 0.043}}}, "ground_state": {"method": "r²SCAN", "program": "dft", "energy_above_hull_meV_per_atom": 65, "magnetic_order": "ferromagnetic"}, "notes_on_the_results": {"notes": ["Spin–orbit coupling is added to the collinear state by second variation. In r²SCAN the spin moments within atomic spheres are Fe 3.22, Ni1 0.94, Ni2 0.95, Rh 0.69 μB. The magnetic atoms are taken to be those of Fe, Ni1 and Ni2.", "The easiest direction is [0.06 0 1]. Spins along [1 0 −0.19] cost 0.207 meV per magnetic atom more, and along b, the hardest, 0.215. The barrier between the first two is K = 1.82 MJ/m³, to within about 0.08 from the k-points and how they are summed.", "In meV per magnetic atom, the energy along [1 0 −0.19] less that along [0.06 0 1] is made of +0.183 from spin–orbit coupling in second variation with smearing, +0.018 from removing the smearing and +0.006 from the dipolar fields between the atoms (without a sample's shape). Half the change in each element's spin–orbit energy is Fe +0.131, Ni −0.080, Rh +0.127. That splits what two elements cause together equally between them, and would add up to the first part if second order were exact.", "Orbital moments are means over a site's atoms, projected on orthogonalised (Löwdin) atomic orbitals, in second variation, and positive where parallel to the atom's spin.", "The dipolar part is summed over the spin density of the run without spin–orbit coupling. It leaves out each atom's field on itself, taking an atom to be all the points that lie nearest to it.", "In its projected form, r²SCAN sees the spin density only along the direction that is being tested, so a tilt of the spins away from that direction has no exchange field.", "The finest k-mesh has 4,704 points. The directions' energies are summed on it by tetrahedra, which have no smearing but converge more slowly with the k-mesh. The density, the spin and orbital moments and the elements' shares have a Gaussian smearing of 0.1 eV. The PAW data and the cutoff, of 561 eV, are the defaults of the DFT code."]}, "run_times": {"this_property": ["r²SCAN single point (6 atoms, 588 k-points, spin-polarised): 30 s on 4 vCPUs (Intel Xeon).", "NumPy and SciPy, dipolar sum over the spin density: 2 s on 4 vCPUs (Intel Xeon).", "r²SCAN single point with force-theorem magnetic anisotropy, continued from the converged state (6 atoms, 588 k-points, 4,704-point k-mesh for the non-self-consistent bands, spin-polarised): 5.9 min on 4 vCPUs (Intel Xeon).", "Together these used 26 vCPU-minutes."]}}